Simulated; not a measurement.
{"formula": "Sc2S1.9Se1.1", "space_group": "Fddd", "property": "random alloy", "of": {"alloy": "Sc2(S1-xSex)3", "x": 0.367}, "method": {"name": "r²SCAN on a special quasirandom cell of 100 atoms, at 0 K and without the entropy of mixing; the gap is HSE06's without spin–orbit coupling, self-consistent on one k-point, plus what a dense mesh adds in the end members, and with degenerate band edges averaged", "program": "The DFT code, and icet 4.0 for the arrangement", "known_error": "In our tests on 150 semiconductors to which it gave 1 to 4 eV, HSE06 missed the measured gap by 0.3 eV on average, and was up to about 1 eV too narrow in ionic ones; in 15 alloys, mostly of tetrahedral semiconductors, its bowing was 0.2 eV off on average."}, "notes": ["The distances are means over each shared site's 4 nearest atoms.", "Se is spread evenly over 2 kinds of site, though real atoms may prefer one.", "Coordinates of k are in the reciprocal axes of the conventional cell."], "caution": "Some of these results are doubtful; see the notes after them.", "structure": {"origin_choice": 2, "cell": {"a": 7.532, "b": 10.584, "c": 22.465}, "sites": [["Sc", "16g", 0.125, 0.125, 0.0417], ["Sc", "16g", 0.125, 0.125, 0.377], [{"S": 0.633, "Se": 0.367}, "16e", 0.3668, 0.125, 0.125], [{"S": 0.633, "Se": 0.367}, "32h", 0.1177, 0.3711, 0.206]], "relaxed_in": "r²SCAN", "starting_structure": "one between the relaxed Sc2S3 and Sc2Se3, both begun in the structure of Sc2S3, which is a calculated one from the Materials Project"}, "values": {"band_gap_eV": 1.72, "band_gap_with_spin_orbit_eV": 1.63, "gap_type": null, "valence_top_at": "Γ", "conduction_bottom_at": "zone-boundary point k = (0, 1, 0)", "least_direct_gap_eV": 1.75, "bowing_at_this_x_eV": 0.32, "bowing_with_spin_orbit_eV": 0.38, "end_members_gaps_in_this_structure_eV": {"Sc2S3": 1.99, "Sc2Se3": 1.46}, "mixing_energy_meV_per_atom": 6.4, "interaction_parameter_eV_per_shared_site": 0.046, "formation_energy_eV_per_atom": -2.107, "density_g_per_cm3": 3.53, "volume_Å3_per_atom": 22.39, "volume_above_vegards_law_percent": 0.0, "mean_nearest_neighbour_distances_Å": {"Sc–S": 2.59, "Sc–Se": 2.69}}, "ground_state": {"method": "r²SCAN", "program": "dft", "energy_above_hull_meV_per_atom": 6}, "notes_on_the_results": {"notes": ["The direct and indirect gaps are too close to tell which is the smaller.", "The gap with spin–orbit coupling is HSE06's, less the 0.09 eV that the coupling takes from r²SCAN's gap in this cell.", "The structure is the supercell's average, in Sc2S3's symmetry, and the atoms lie up to 0.13 Å from its sites. A learned potential took the relaxation's first steps, and DFT finished it.", "The formation energy is relative to hcp Sc (ferromagnetic in r²SCAN, unlike the real metal; the moments lower that metal by about 40 meV per Sc atom), orthorhombic S₈ and trigonal Se."]}, "run_times": {"this_property": ["r²SCAN single point, 2 runs (20 atoms): 14 s (24 k-points, spin-polarised) and 22 s (96 k-points) on 16 vCPUs (Intel Xeon).", "r²SCAN relaxation (20 atoms, 24 k-points, 4 steps): 23 s on 16 vCPUs (Intel Xeon).", "r²SCAN single point with band energies, 2 runs (20 atoms, 24 k-points): 12 s (bands at 18 k-points) and 27 s (bands at 53 k-points) on 16 vCPUs (Intel Xeon).", "r²SCAN single point with band energies (20 atoms, 24 k-points, bands at 10 k-points): 25 s on 4 vCPUs (Intel Xeon).", "The learned potential PET-MAD, first guess at the structure, which DFT may not use (20 atoms): 12 s on 4 vCPUs (AMD EPYC).", "r²SCAN single point, 3 runs (20 atoms): from 23 s (40 k-points) to 40 s (25 k-points, spin-polarised) on 4 vCPUs (Intel Xeon), summing to 99 s.", "r²SCAN single point, 2 runs (20 atoms, 96 k-points): 15 to 22 s each on 16 vCPUs (Intel Xeon).", "r²SCAN relaxation, 2 runs (5 steps): 25 s (20 atoms, 48 k-points) and 5.0 min (100 atoms, 2×2×2 k-mesh) on 16 vCPUs (Intel Xeon).", "r²SCAN single point with band energies, 2 runs: 26 s (20 atoms, 48 k-points, bands at 54 k-points) and 32 s (100 atoms, 1 k-point, bands at 2 k-points) on 16 vCPUs (Intel Xeon).", "r²SCAN single point with band energies, 3 runs (20 atoms): from 9 s (5 k-points, bands at 2 k-points) to 33 s (48 k-points, bands at 8 k-points) on 4 vCPUs (Intel Xeon), summing to 56 s.", "The learned potential PET-MAD, relaxations of the shaken end members, with the choice of their supercell (100 atoms): 41 s on 4 vCPUs (AMD EPYC).", "HSE06 single point with band energies, 2 runs (20 atoms, bands at 2 k-points): 34 s (48 k-points) and 45 s (32 k-points) on 32 vCPUs (Intel Xeon).", "HSE06 single point with band energies, 2 runs (20 atoms, 5 k-points, bands at 2 k-points): 60 s to 2.3 min each on 16 vCPUs (Intel Xeon).", "icet and the learned potential PET-MAD, search for a special quasirandom structure, and its relaxation to start DFT from (100 atoms): 46 s on 4 vCPUs (AMD EPYC).", "r²SCAN+SOC single point with band energies, 2 runs (20 atoms, 5 k-points, bands at 2 k-points): 24 to 40 s each on 4 vCPUs (Intel Xeon).", "r²SCAN+SOC single point with band energies (100 atoms, 1 k-point, bands at 2 k-points): 2.5 min on 16 vCPUs (Intel Xeon).", "HSE06 single point with unfolded bands (100 atoms, 1 k-point, bands at 2 k-points): 21 min on 32 vCPUs (Intel Xeon).", "Together these used 16 vCPU-hours.", "Its runs, timed or not, include those on its pure end members."]}}